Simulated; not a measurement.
{"formula": "NdNi4Si", "space_group": "Cmmm", "property": "surface energy and work function", "of": {"face": "(0 1 0)", "terminations": ["Ni, with 2 Ni at 0.76 Å beneath it as cut", "NdSi, with Ni at 1.30 Å beneath it as cut"]}, "method": {"name": "r²SCAN on a slab", "program": "our DFT code", "known_error": "In our r²SCAN tests, work functions were 0.2 eV too low on average and up to 0.7 (37 faces of 16 crystals), and five elements' mean surface energies within 21% of measurement; compounds' are untested."}, "notes": ["The slab has no spin, so any moment that Ni would take up at the face is left out.", "The surface stress is rough: in our test on one face of a metal, it went from 0.8 to 1.9 N/m with the mesh and the thickness.", "The cut breaks 34.7 Nd–Ni (2.81 to 3.12 Å), 19.8 Ni–Si (2.35 to 2.42 Å) and 5.0 Ni–Ni (2.59 Å) bonds per nm², for the two new faces together.", "The slab's two sides differ, so its energy and stress are their means, and any pair of numbers is in the order of the terminations.", "The slab is bare and stoichiometric. A learned potential (PET-OMat) chose its cut and starting positions, from which r²SCAN relaxed it, with its middle held. A reconstruction may have been missed, and no other thickness was tried.", "The remaining notes are on the crystal's structure and ground state.", "Nd is calculated as trivalent, with its 4f electrons held in the core, so their moment and levels are left out. Its PAW file is pslibrary's, regenerated with an added f projector that was set by agreement with VASP."], "structure": {"cell": {"a": 5.136, "b": 8.215, "c": 3.93}, "sites": [["Nd", "2a", 0, 0, 0], ["Ni", "4f", 0.25, 0.25, 0.5], ["Ni", "4i", 0, 0.3423, 0], ["Si", "2c", 0.5, 0, 0.5]], "relaxed_in": "r²SCAN", "starting_structure": "a calculated one from the Materials Project", "slab": {"atoms": 24, "thickness_A": 16.4, "surface_cell": {"a": 3.93, "b": 5.14, "gamma": 90.0}}}, "values": {"mean_surface_energy_J_per_m2": 1.85, "work_function_eV": [4.9, 3.04], "mean_tensile_surface_stress_averaged_over_directions_N_per_m": 1.5, "outer_atoms_move_out_from_slab_middle_A": [{"Ni": -0.25}, {"Nd": -0.03, "Si": -0.13}]}, "ground_state": {"method": "r²SCAN", "program": "our DFT code", "energy_above_hull_meV_per_atom": 0, "magnetic_order_without_4f_moments": "none"}, "run_times": {"this_property": ["The learned potential PET-OMat, first guess at the structure, which DFT may not use (6 atoms): 9 s on 4 vCPUs (Intel Xeon).", "The learned potential PET-OMat, screening and relaxations of candidate slabs, 3 runs (at most 112 atoms): from 44 s (1 face) to 2.4 min (12 faces) on 16 vCPUs (AMD EPYC), summing to 4.1 min.", "Our DFT code, r²SCAN relaxation in a fixed cell, 3 runs (24 atoms, cell with vacuum, 4 steps): from 33 s (64 k-points) to 64 s (80 k-points) on 16 vCPUs, summing to 2.3 min.", "Our DFT code, r²SCAN single point, 6 runs: from 10 s (6 atoms, 2,448 k-points) to 1.7 min (24 atoms, 168 k-points, cell with vacuum) on 16 vCPUs, summing to 4.2 min.", "Together these used 2.8 vCPU-hours.", "These runs were for 3 cuts of its faces together."]}}